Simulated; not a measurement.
{"formula": "Li3NiCoMnO6", "space_group": "C2", "property": "relaxed structure and ground state", "method": {"name": "rVV10", "program": "VASP 6.6.1", "in_general": "The crystal is relaxed with density functional theory in VASP, a plane-wave PAW code, using rVV10, a nonlocal van der Waals functional, with spin. DFT starts from a learned potential's guess (PET-MAD or PET-OMat) where that lies near the starting structure, and from the starting structure too where the guess goes far. A few collinear magnetic orders are tried wherever a moment survives, and the relaxation keeps the starting symmetry unless such an order lowers it. All this is at 0 K, for perfectly ordered crystals, without zero-point energy, spin–orbit coupling or a Hubbard U. VASP gives the energies, forces and stresses, and our own optimiser moves the atoms and the cell, with the stress corrected for the finite cutoff.", "caveats": ["This functional's exchange is a GGA's, which makes a magnetic insulator's gap far too narrow, or closes it. In our test rev-vdW-DF2 gave NiCl₂ 1.0 eV, where HSE06 gave 4.2.", "The real crystal has Ni, Co and Mn mixed on one site. This is an ordered model of it."]}, "notes": ["This functional's exchange is a GGA's, which makes a magnetic insulator's gap far too narrow, or closes it. In our test rev-vdW-DF2 gave NiCl₂ 1.0 eV, where HSE06 gave 4.2."], "caution": "Some of these results are doubtful; see the notes after them.", "structure": {"cell": {"a": 5.024, "b": 8.698, "c": 5.032, "beta": 109.57}, "sites": [["Li", "2a", 0, 0, 0], ["Li", "2a", 0, 0.3308, 0], ["Li", "2a", 0, 0.6714, 0], ["Ni", "2b", 0, 0.1662, 0.5], ["Co", "2b", 0, 0.8331, 0.5], ["Mn", "2b", 0, 0.4997, 0.5], ["O", "4c", 0.2248, 0.6649, 0.7285], ["O", "4c", 0.2468, 0.4913, 0.2755], ["O", "4c", 0.249, 0.343, 0.7254]], "relaxed_in": "rVV10", "starting_structure": "a calculated one from the Materials Project", "before_relaxation": {"space_group": "C2", "cell": {"a": 5.041, "b": 8.854, "c": 5.12, "beta": 108.85}, "sites": [["Li", "2a", 0, 0, 0], ["Li", "2a", 0, 0.3322, 0], ["Li", "2a", 0, 0.6652, 0], ["Ni", "2b", 0, 0.1656, 0.5], ["Co", "2b", 0, 0.8304, 0.5], ["Mn", "2b", 0, 0.4996, 0.5], ["O", "4c", 0.2273, 0.658, 0.7309], ["O", "4c", 0.2406, 0.496, 0.2742], ["O", "4c", 0.2451, 0.3435, 0.7255]]}}, "values": {"volume_Å3_per_atom": 8.63, "density_g_per_cm3": 4.64, "formation_energy_eV_per_atom": -1.782, "band_gap_eV": 0.83, "least_direct_gap_eV": 0.85, "magnetic_order": "ferrimagnetic", "net_spin_moment_μB_per_formula_unit": 1.0, "largest_atomic_spin_moment_μB": 2.4}, "notes_on_the_results": {"notes": ["Relaxed Li₃NiCoMnO₆: space group C2, 12 atoms in the primitive cell, 8.63 Å³ per atom, 4.64 g/cm³", "Neighbours: Li1, Li2 and Li3 have 6 O at 2.04 to 2.18 Å [LiO₆ octahedron, angles 83 to 97°]. Ni has 6 O (4 at 2.06 and 2 at 2.07 Å) [NiO₆ octahedron, angles 84 to 96°]. Co has 6 O (4 at 1.96 and 2 at 1.97 Å) [CoO₆ octahedron, angles 83 to 93°]. Mn has 6 O (4 at 1.94 and 2 at 1.95 Å) [MnO₆ octahedron, angles 84 to 93°]. O1, O2 and O3 have 1 Mn at 1.94 to 1.95 Å, 1 Co at 1.96 to 1.97 Å, 3 Li at 2.04 to 2.18 Å and 1 Ni at 2.06 to 2.07 Å. The shortest Li–Li distance is 2.86 Å, Li–Co 2.88 Å, Li–Ni 2.89 Å, Ni–Co 2.90 Å, Ni–Mn 2.90 Å, Li–Mn 2.90 Å and Co–Mn 2.90 Å.", "Formation energy: −1.782 eV per atom, from bcc Li (space group Im-3m), ferromagnetic fcc Ni (space group Fm-3m), ferromagnetic hcp Co (space group P6_3/mmc), antiferromagnetic γ-Mn (space group I4/mmm, not its usual form) and O₂ molecules.", "Magnetism: undecided, since the lowest states are too close to rank with confidence. One has opposed spins and no net moment, and the results here are for another, which is ferrimagnetic, with a net moment of 1.00 μB per formula unit (μ₀M = 0.112 T). Spins are opposed in all of the Mn–Ni pairs at 2.90 Å. The moments within atomic spheres, whose radii are about 0.4 of each atom's shortest bond and so grow with it, are Ni −1.45, Mn 2.40, O1 −0.04, O2 −0.04, O3 −0.04 μB.", "No state is clearly lower than this one, of those found from 18 collinear starts. On the structure relaxed from parallel spins, rougher runs with fewer k-points give the states these energies in meV per Ni or Mn atom, by the share of pairs that are opposed: 2/3 of Mn–Ni at 2.90 Å, half at 5.04 Å and all of Ni–Ni at 5.05 Å, −10.1; all of Mn–Ni at 2.90 Å, none at 5.04 Å and all of Ni–Ni at 5.05 Å, −9.8; this order (all of Mn–Ni at 2.90 Å, all at 5.04 Å and none of Ni–Ni at 5.05 Å), −9.7; parallel, 0. With each relaxed and with the full k-points, this state lies 12.0 meV per Ni or Mn atom below parallel spins. The order that is lowest in the list has no final run to set against this one, so the pattern of the opposed spins is in doubt. The gap depends on the order: in rVV10 and on the same k-points, the other state, with opposed spins and no net moment, has a gap that is 0.11 eV wider. The list leaves out further states, from −9.7 up.", "Band gap (rVV10): 0.83 eV, indirect, from the zone-boundary point k = (0, 1, 0) to a point near k = (0.33, 1, −0.11). Both edges belong to the minority spin. The least direct gap within one spin is 0.85 eV, at a point near k = (0.34, 1, −0.3). Here k is in the reciprocal axes of the conventional cell."], "on_the_method": {"caveats": ["The order that is lowest in the list has no final run to set against this one, so the pattern of the opposed spins is in doubt."]}}, "run_times": {"this_calculation": ["VASP, rVV10 single point, 16 runs (12 atoms): from 54 s (60 k-points, spin-polarised, light settings) to 17 min (5×5×5 k-mesh, spin-polarised, light settings) on 16 vCPUs, summing to 47 min.", "VASP, rVV10 single point, 12 runs (24 atoms, spin-polarised): from 90 s (48 k-points, light settings) to 7.6 min (75 k-points, light settings) on 32 vCPUs, summing to 38 min.", "The learned potential PET-OMat, finite-difference Hessian to precondition DFT's relaxation, 3 runs: from 9 s (12 atoms) to 11 s (24 atoms) on 4 vCPUs (AMD EPYC), summing to 29 s.", "VASP, rVV10 relaxation, 2 runs (12 atoms, spin-polarised, 3 steps): 3.9 min (100 k-points) and 4.1 min (96 k-points) on 16 vCPUs.", "VASP, rVV10 relaxation (24 atoms, 48 k-points, spin-polarised, 3 steps): 9.8 min on 32 vCPUs (AMD EPYC).", "VASP, rVV10 single point with band energies (12 atoms, 192 k-points, bands at 338 k-points, spin-polarised): 8.8 min on 16 vCPUs (AMD EPYC).", "Together these used 42 vCPU-hours."]}}